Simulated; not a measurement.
{"formula": "C7H7IO2", "space_group": "P2_1", "property": "Bader charges", "method": {"name": "r²SCAN+rVV10, with Bader's analysis of the density", "program": "our DFT code", "known_error": "In our tests on over 100 crystals, our DFT code's and VASP's mean charges of an element differed by 0.01 e in the median, and by about 0.3 e at most, in perchlorates, where our DFT code's match a calculation with all the electrons."}, "notes": ["Sites are numbered by element in the order of the structure's list, and are given only where an element's atoms differ by 0.05 e or more.", "A Bader charge is not an oxidation state: in a salt it's usually smaller, and in an alloy it also counts how the atoms share the space.", "Our own script averages the atoms' charges, and gives any maximum of the density on a bond between two like atoms of a non-metal or metalloid to those atoms.", "The values leave out spin–orbit coupling.", "The remaining notes are on the crystal's structure and ground state.", "In a crystal of molecules, the gap in r²SCAN+rVV10 was typically 35 to 45% narrower than by G₀W₀ in our tests."], "values": {"mean_charges_e": {"C": 0.27, "H": 0.05, "O": -1.19, "I": 0.18}, "charges_of_unlike_sites_e": {"C1": 1.04, "C2": 1.08, "C3": -0.26, "C4": 0.02, "C5": 0.02, "C6": -0.03, "C7": -0.01, "H1": 0.08, "H2": 0.08, "H3": 0.08, "H4": 0.02, "H5": 0.05, "H6": 0.02, "H7": 0.0}, "mean_basin_volumes_Å3": {"C": 8.5, "H": 6.6, "O": 17.2, "I": 42.8}}, "structure": {"cell": {"a": 7.428, "b": 5.745, "c": 8.747, "beta": 102.15}, "sites": [["C", "2a", 0.0101, 0, 0.166], ["C", "2a", 0.0504, 0.9369, 0.6795], ["C", "2a", 0.1358, 0.3572, 0.3063], ["C", "2a", 0.1625, 0.1593, 0.233], ["C", "2a", 0.1768, 0.5524, 0.8013], ["C", "2a", 0.2066, 0.8136, 0.7854], ["C", "2a", 0.3326, 0.4403, 0.9186], ["H", "2a", 0.1704, 0.4728, 0.6858], ["H", "2a", 0.2176, 0.8925, 0.9013], ["H", "2a", 0.2983, 0.1035, 0.221], ["H", "2a", 0.3081, 0.2547, 0.9292], ["H", "2a", 0.3328, 0.8501, 0.7446], ["H", "2a", 0.3457, 0.5204, 0.0338], ["H", "2a", 0.4628, 0.4613, 0.8809], ["O", "2a", 0.0414, 0.8266, 0.095], ["O", "2a", 0.0728, 0.0953, 0.5934], ["I", "2a", 0.3532, 0.5757, 0.4095]], "relaxed_in": "r²SCAN+rVV10", "starting_structure": "a measured one from the Crystallography Open Database"}, "ground_state": {"method": "r²SCAN+rVV10", "program": "our DFT code", "energy_above_hull_meV_per_atom": 245, "magnetic_order": "none"}, "run_times": {"this_property": ["Our DFT code, r²SCAN+rVV10 single point with Bader charges (34 atoms, 120 k-points): 37 s on 16 vCPUs (Intel Xeon)."]}}